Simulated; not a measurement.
{"formula": "NiRh2B", "space_group": "Pnma", "property": "Bader charges", "method": {"name": "r²SCAN, with Bader's analysis of the density", "program": "our DFT code", "known_error": "In our tests on over 100 crystals, our DFT code's and VASP's mean charges of an element differed by 0.01 e in the median, and by about 0.3 e at most, in perchlorates, where our DFT code's match a calculation with all the electrons."}, "notes": ["A Bader charge is not an oxidation state: in a salt it's usually smaller, and in an alloy it also counts how the atoms share the space.", "Our own script averages the atoms' charges, and gives any maximum of the density on a bond between two like atoms of a non-metal or metalloid to those atoms.", "Electrons between the atoms, as in an electride, count as an atom's unless the density has a maximum there.", "The remaining notes are on the crystal's structure and ground state.", "r²SCAN can give a metal moments that are too large, or that the real one lacks, and can choose the wrong order."], "values": {"mean_charges_e": {"Ni": 0.26, "Rh": -0.13, "B": 0.0}, "mean_basin_volumes_Å3": {"Ni": 9.9, "Rh": 14.4, "B": 6.8}}, "structure": {"cell": {"a": 5.661, "b": 5.65, "c": 5.701}, "sites": [["Ni", "4c", 0.002, 0.25, -0.001], ["Rh", "8d", 0.1657, 0.002, 0.6726], ["B", "4c", 0.1184, 0.25, 0.3777]], "relaxed_in": "r²SCAN", "starting_structure": "a calculated one from the Alexandria database"}, "ground_state": {"method": "r²SCAN", "program": "our DFT code", "energy_above_hull_meV_per_atom": 21, "magnetic_order": "ferromagnetic"}, "run_times": {"this_property": ["Our DFT code, r²SCAN single point with Bader charges (16 atoms, 504 k-points, spin-polarised): 49 s on 16 vCPUs (AMD EPYC)."]}}